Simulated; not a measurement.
{"formula": "YIn2Sn", "space_group": "P4/mmm", "property": "electric field gradients and quadrupole couplings", "method": {"name": "r²SCAN", "program": "dft", "known_error": "In our tests on 74 crystals, 83 quadrupole couplings of various elements lay typically 10% from the measured ones, and within 25% four times in five, though small ones can be far off."}, "notes": ["The gradients are for atoms at rest. Vzz is the tensor's principal value of largest size. A coupling is the size of eQVzz/h, for the isotope's tabulated quadrupole moment Q (Stone, IAEA, INDC(NDS)-0833, 2021).", "Spin–orbit coupling is left out, which can move the gradients at and beside In and Sn. In our tests it moved some heavy elements' by next to nothing, and Bi's in Bi₂Se₃ by over half.", "The remaining notes are on the crystal's structure and ground state.", "r²SCAN puts grey tin, the reference for Sn, about 0.1 eV per atom too far below white tin, the metal (against the real difference in Mehl et al., arXiv:2010.07168). So a metal's formation energy can be about 0.1 eV too high for each Sn atom, as our fit to measured intermetallics also finds, with a wide scatter. That changes its energy above the hull only where elemental Sn is a competing phase."], "caution": "Some of these results are doubtful; see the notes after them.", "structure": {"cell": {"a": 4.554, "c": 4.832}, "sites": [["Y", "1a", 0, 0, 0], ["In", "2e", 0, 0.5, 0.5], ["Sn", "1c", 0.5, 0.5, 0]], "relaxed_in": "r²SCAN", "starting_structure": "a calculated one, made by putting other elements into a structure from the Materials Project or the Crystallography Open Database and relaxing it with the learned potential PET-OMat"}, "values": {"sites": {"Y": {"Vzz_1e21_V_per_m2": 1.17, "asymmetry": 0.0}, "In": {"Vzz_1e21_V_per_m2": 8.99, "asymmetry": 0.47, "Vzz_axis": "at right angles to c", "isotope": "115In", "quadrupole_coupling_size_MHz": 168, "highest_NQR_line_MHz": 27.5}, "Sn": {"Vzz_1e21_V_per_m2": 21.3, "asymmetry": 0.0}}}, "ground_state": {"method": "r²SCAN", "program": "dft", "energy_above_hull_meV_per_atom": 13, "magnetic_order": "none"}, "notes_on_the_results": {"notes": ["By Löwdin's projections, In's p orbital along the axis of Vzz holds 0.57 electrons, and the two across it 0.72 each on average. These counts move charge from anions to cations, so they compare only between sites with like neighbours, and to about 0.03 electron. In our tests an imbalance of under 0.2 electron followed the gradient poorly.", "At Y and Sn, a coarser mesh of k-points may change the gradient by up to a quarter, or by 0.04 × 10²¹ V/m² where it is small."]}, "run_times": {"this_property": ["r²SCAN single point with electric field gradients (4 atoms, 10,140 k-points): 14 s on 16 vCPUs (AMD EPYC).", "r²SCAN single point with electric field gradients (4 atoms, 3,920 k-points): 21 s on 4 vCPUs (AMD EPYC).", "r²SCAN single point (4 atoms, 2,178 k-points): 18 s on 4 vCPUs (AMD EPYC).", "Together these used 6.3 vCPU-minutes."]}}